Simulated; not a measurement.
{"formula": "VPd4Au", "space_group": "Pmmm", "property": "Mössbauer parameters", "of": {"nucleus": "197Au"}, "method": {"name": "r²SCAN", "program": "dft", "known_error": "Those of linear gold(I) were 11 to 38% too small, and those of square-planar gold(III) up to 1.9 mm/s off, most of all where the measured one is near zero. These runs use the DFT code's usual PAW data, as the ground state did."}, "notes": ["The hyperfine field rests on the calculated magnetic order, leaves out its orbital and dipolar parts, which can be as large, and isn't given as a value. It has hardly been tested at this nucleus, and may be several times off.", "Spin–orbit coupling is left out, which can move the gradients at and beside Au. In our tests it moved some heavy elements' by next to nothing, and Bi's in Bi₂Se₃ by over half.", "The gradients are those of the magnetic state, whose order, uneven filling of the orbitals or slight distortion can give a site a gradient or an asymmetry that the structure's symmetry forbids.", "The remaining notes are on the crystal's structure and ground state.", "r²SCAN can give a metal moments that are too large, or that the real one lacks, and can choose the wrong order."], "values": {"sites": {"Au": {"isomer_shift_mm_per_s": null, "quadrupole_splitting_mm_per_s": -0.23, "Vzz_1e21_V_per_m2": -2.07, "asymmetry": 0.62, "Vzz_axis": "along a (towards a neighbouring Au)", "contact_hyperfine_field_T": null}}}, "structure": {"cell": {"a": 2.788, "b": 3.911, "c": 8.299}, "sites": [["V", "1a", 0, 0, 0], ["Pd", "2q", 0, 0, 0.3215], ["Pd", "2t", 0.5, 0.5, 0.1584], ["Au", "1h", 0.5, 0.5, 0.5]], "relaxed_in": "r²SCAN", "starting_structure": "a calculated one from the Alexandria database"}, "ground_state": {"method": "r²SCAN", "program": "dft", "energy_above_hull_meV_per_atom": 15, "magnetic_order": "antiferromagnetic"}, "notes_on_the_results": {"notes": ["The parameters are for atoms at rest. Velocities are for the γ ray of 77.3 keV. The splitting has the sign of eQVzz, for the ground level's tabulated quadrupole moment Q of +547 mb (Stone, IAEA, INDC(NDS)-0833, 2021).", "At Au the isomer shift comes out as +0.90 mm/s.", "At Au, a coarser mesh of k-points changes the quadrupole splitting by 0.03 mm/s.", "At Au the calculation gives a contact hyperfine field of zero.", "By Löwdin's projections in the DFT code, Au's d orbitals hold 9.71 electrons, and dxy + dx²−y² − (dxz + dyz)/2 − dz² is −0.01, with z along the axis of Vzz. These counts move charge from anions to cations, so they compare only between sites with like neighbours, and to about 0.03 electron. A positive imbalance makes Vzz more positive, but uneven p orbitals, which aren't counted, often outweigh it.", "The isomer shift is against a source in Pt, from the density at the nucleus by a straight line that is fitted to the measured shifts of 12 sites. It misses those by nearly a fifth of their range, so the shift isn't given as a value."]}, "run_times": {"this_property": ["r²SCAN single point with electric field gradients (12 atoms, 1,080 k-points, spin-polarised): 80 s on 16 vCPUs (Intel Xeon).", "r²SCAN single point with electric field gradients on a coarser k-mesh as a check (12 atoms, 500 k-points, spin-polarised): 1.7 min on 16 vCPUs (Intel Xeon).", "r²SCAN single point (12 atoms, 768 k-points, spin-polarised): 52 s on 16 vCPUs (AMD EPYC).", "Together these used 63 vCPU-minutes."]}}